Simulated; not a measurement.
{"formula": "Mo(SO4)2", "space_group": "P-1", "property": "effective masses", "method": {"name": "r²SCAN+U+rVV10 without spin–orbit coupling or phonons, as the bare bands' conductivity masses, averaged over each edge's carriers at 300 K", "program": "The DFT code and BoltzTraP2 26.3.1"}, "notes": ["A carrier's mass is the harmonic mean over directions.", "The distance to the next band is the least at one k-point, among the states within 0.1 eV of the edge.", "A density-of-states mass is that of one band with both spins which would hold as many carriers.", "The moments are held in their order, which a real crystal may have lost at 300 K. Another order, even of nearly the same energy, can halve or double a heavy mass.", "Values are capped at 50 mₑ. A heavier mass is only rough, and the interpolation's noise can make it far too light.", "These masses can depend strongly on the U, and with the same U two codes differed by a quarter in one of our tests. Real carriers in such a crystal may hop as small polarons, which are left out.", "Coordinates of k are in the reciprocal axes of the conventional cell.", "The remaining notes are on the crystal's structure and ground state.", "r²SCAN+U+rVV10 can choose the wrong magnetic order, or give one to a crystal that really has none.", "With a U, an order of the d orbitals can distort a crystal far more than it really does."], "caution": "Some of these results are doubtful; see the notes after them.", "values": {"electron_mass_mₑ": 7.9, "electron_masses_by_direction_mₑ": {"at 4° from b": 5.0, "at 5° from a": 5.5, "normal to the ab plane": "over 50"}, "electron_density_of_states_mass_mₑ": 6.8, "effective_density_of_conduction_states_at_300_K_per_cm3": 4.5e+20, "conduction_bottom_at": "Γ", "distance_to_the_next_conduction_band_of_its_spin_eV": 2.93, "distance_to_the_conduction_bottom_of_the_other_spin_eV": 1.21, "hole_mass_mₑ": 2.4, "hole_masses_by_direction_mₑ": {"at 2° from a": 0.96, "at 11° from c": 4.7, "normal to the ac plane": "over 50"}, "hole_density_of_states_mass_mₑ": 4.8, "effective_density_of_valence_states_at_300_K_per_cm3": 2.6e+20, "valence_top_at": "near k = (−0.24, 0.27, 0.46)", "distance_to_the_next_valence_band_of_its_spin_eV": 0.91, "distance_to_the_valence_top_of_the_other_spin_eV": 1.02}, "structure": {"cell": {"a": 4.739, "b": 5.677, "c": 5.852, "alpha": 66.71, "beta": 80.95, "gamma": 81.1}, "sites": [["Mo", "1a", 0, 0, 0], ["S", "2i", 0.3355, 0.1943, 0.2029], ["O", "2i", 0.2197, 0.3006, 0.9454], ["O", "2i", 0.2211, 0.9353, 0.3111], ["O", "2i", 0.2527, 0.3565, 0.339], ["O", "2i", 0.3432, 0.8486, 0.8365]], "relaxed_in": "r²SCAN+U+rVV10 (U = 2.7 eV on Mo)", "starting_structure": "a calculated one from the Alexandria database"}, "ground_state": {"method": "r²SCAN+U+rVV10", "program": "dft", "energy_above_hull_meV_per_atom": 31, "magnetic_order": "ferromagnetic", "kind_of_order_is_decided_in_this_method": false}, "notes_on_the_results": {"notes": ["Electrons, whose edge lies at Γ: 5.04 mₑ at 4° from b, 5.48 at 5° from a and 1400 normal to the ab plane, with a harmonic mean of 7.86. Their density-of-states mass, that of one band with both spins which would hold as many carriers as all their valleys do, is 6.84 mₑ. At the edge's own wavevector, the next band of its spin lies 3.21 eV higher. Among the states within 0.1 eV of the edge, that vertical distance falls to about 2.93 eV. The other spin's edge lies about 1.21 eV higher.", "Holes, whose edge lies at a point near k = (−0.24, 0.27, 0.46): 0.96 mₑ at 2° from a, 4.66 at 11° from c and 81 normal to the ac plane, with a harmonic mean of 2.36. Their density-of-states mass, that of one band with both spins which would hold as many carriers as all their valleys do, is 4.80 mₑ. At the edge's own wavevector, the next band of its spin lies 1.12 eV lower. Among the states within 0.1 eV of the edge, that vertical distance falls to about 0.91 eV. The other spin's edge lies about 1.02 eV lower.", "The remaining notes are on the crystal's structure and ground state.", "The crystal's relaxation began in space group C2/m with 11 atoms in the primitive cell, and didn't keep that symmetry.", "The magnetic order is undecided, since the lowest states are too close to rank with confidence.", "The gap depends on the order: in r²SCAN+U+rVV10 and on the same k-points, another state, with opposed spins and no net moment, has a gap that is 0.06 eV wider.", "The gap in r²SCAN+U+rVV10 may be too narrow, but a U on Mo or W can also open a gap in a crystal that is really a metal."], "on_the_method": {"known_error": "We have no test on magnets or on bands as narrow as its electrons', whose masses depend strongly on the functional and the U, and whose real carriers often hop as small polarons."}}, "run_times": {"this_property": ["r²SCAN+U+rVV10 single point with band energies, 6 runs (11 atoms, 288 k-points, spin-polarised): from 17 s (bands at 2 k-points) to 23 s (bands at 320 k-points) on 16 vCPUs (AMD EPYC), summing to 2.0 min.", "BoltzTraP2, band interpolation and Boltzmann transport (11 atoms, 2 bands, 714 irreducible k-points): 14 s on 4 vCPUs (AMD EPYC).", "Together these used 33 vCPU-minutes."]}}